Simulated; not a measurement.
{"formula": "SmAuAl", "space_group": "Pnma", "property": "phonon-limited electrical resistivity", "method": {"name": "Harmonic phonons and their coupling to the electrons by linear response in r²SCAN, without spin–orbit coupling, and then the Boltzmann equation, whose result our own script scales to the converged plasma energy", "program": "our DFT code", "known_error": "In our tests it gave 0.35 to 1.6 times the measured resistivities of 37 compounds, and typically 0.85 times, but no crystal in those tests has 4f moments."}, "notes": ["The mesh of phonons stands for a supercell 12 Å wide. The electrons' smearing of 0.4 eV, with which the phonons were calculated, can hide a weak charge-density wave. For the sums over the Fermi surface, the phonons and their coupling were interpolated onto a much denser mesh.", "The resistivity that is given without an axis is the inverse of the conductivity's mean over directions, the mean free path is a mean too, and the plasma energy a root mean square.", "The mean free path isn't scaled to the converged plasma energy, and its convergence with the mesh for the Fermi surface wasn't checked. With an eighth of the points on the mesh for the Fermi surface, the resistivity comes out within 1%, and the wire's differs by under 1%. The full mesh's density of states is within 3% of the converged one. The phonons' own mesh wasn't refined. At q = (0, 0, 0.5), q = (0, 0.5, 0.5), q = (0.5, 0, 0.5) and q = (0.5, 0.5, 0.5) in the reciprocal axes of the cell that is given, where a distortion would double the primitive cell, the phonons are merely interpolated, so an instability there could be missed.", "The 4f moments of Sm, which would scatter the carriers too, are left out. Spin–orbit coupling is left out, which may matter with Au.", "In our tests on 20 superconductors, λ in r²SCAN was typically 1.5 times the value inferred from experiment.", "The remaining notes are on the crystal's structure and ground state.", "Sm is calculated as trivalent, with its 4f electrons held in the core, so their moment and levels are left out. Its PAW file is pslibrary's, regenerated with an added f projector that was set by agreement with VASP.", "The ground state's values with spin–orbit coupling are our DFT code's without it, plus the changes that VASP finds in r²SCAN, since our DFT code can't add it with our PAW files that hold 4f electrons in the core."], "caution": "The crystal's structure or ground state is in some doubt; see the notes after the results.", "structure": {"cell": {"a": 7.373, "b": 4.51, "c": 7.782}, "sites": [["Sm", "4c", 0.0082, 0.25, 0.1967], ["Au", "4c", 0.2924, 0.25, 0.9067], ["Al", "4c", 0.1728, 0.25, 0.5793]], "relaxed_in": "r²SCAN", "starting_structure": "a calculated one from the Materials Project"}, "values": {"resistivity_300K_microohm_cm": 58, "resistivity_by_axis_300K_microohm_cm": {"a": 83, "b": 38, "c": 74}, "resistivity_rise_300K_percent_per_K": 0.35, "resistivity_77K_microohm_cm": 11, "resistivity_of_8nm_wire_along_best_of_three_axes_300K_microohm_cm": 49, "current_weighted_mean_free_path_300K_nm": 3.8, "drude_lifetime_300K_fs": 7.5, "electronic_thermal_conductivity_by_wiedemann_franz_300K_W_per_m_K": 13, "plasma_energy_eV": 3.4, "plasma_energy_by_axis_eV": {"a": 2.8, "b": 4.2, "c": 3.0}, "root_mean_square_fermi_speed_1e6_m_per_s": 0.4, "states_of_both_spins_at_fermi_level_per_eV_per_atom": 0.59, "electron_phonon_coupling_lambda": 0.52, "transport_electron_phonon_coupling": 0.55, "phonon_energy_below_which_half_of_the_transport_coupling_lies_meV": 10, "phonon_energy_below_which_half_of_the_resistivity_at_77K_lies_meV": 9.6}, "ground_state": {"method": "r²SCAN", "program": "our DFT code", "energy_above_hull_meV_per_atom": 0, "magnetic_order_without_4f_moments": "none"}, "notes_on_the_results": {"notes": ["In μΩ cm, the resistivity is 1207 times the transport coupling, λ_tr, over the square of the plasma energy in eV, times 0.97 for how fully 300 K excites the phonons, and times 1.01 for the rest: the current favours the states that scatter least, and the bands change within kT of the Fermi level. The rise with temperature and the value at 77 K are by Ziman's formula, which at 77 K lay 10 to 80% above the full Boltzmann equation in our tests.", "The wire is a square one along b, the best of three directions at right angles, whose walls scatter every electron diffusely. Wires in other directions may differ: in our two tests on cubic metals, they gave up to 7% more in NiAl, and about twice as much in ReO₃.", "The remaining notes are on the crystal's structure and ground state.", "Learned potentials relaxed some other structures of this formula and put them higher, and DFT didn't calculate them, so one may still be lower."]}, "run_times": {"this_property": ["Our DFT code, r²SCAN single point (12 atoms, 45 k-points): 9 s on 4 vCPUs (AMD EPYC).", "Our DFT code, r²SCAN single point (12 atoms, 350 k-points): 9 s on 16 vCPUs (AMD EPYC).", "Our DFT code, r²SCAN relaxation (12 atoms, 160 k-points, 5 steps): 9 s on 16 vCPUs (AMD EPYC).", "Our DFT code, r²SCAN DFPT electron–phonon coupling with its ground state, Boltzmann resistivity and Eliashberg equations (12 atoms, 216 k-points, 8-point q-mesh, 4,096-point fine k- and q-mesh): 43 min on 60 vCPUs (AMD EPYC).", "Together these used 43 vCPU-hours."]}}